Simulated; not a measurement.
{"formula": "ZrIrCu4", "space_group": "F-43m", "property": "Bader charges", "method": {"name": "r²SCAN, with Bader's analysis of the density", "program": "our DFT code", "known_error": "In our tests on over 100 crystals, our DFT code's and VASP's mean charges of an element differed by 0.01 e in the median, and by about 0.3 e at most, in perchlorates, where our DFT code's match a calculation with all the electrons."}, "notes": ["A Bader charge is not an oxidation state: in a salt it's usually smaller, and in an alloy it also counts how the atoms share the space.", "Our own script averages the atoms' charges, and gives any maximum of the density on a bond between two like atoms of a non-metal or metalloid to those atoms.", "Electrons between the atoms, as in an electride, count as an atom's unless the density has a maximum there.", "The values leave out spin–orbit coupling."], "structure": {"cell": {"a": 6.819}, "sites": [["Zr", "4a", 0, 0, 0], ["Ir", "4c", 0.25, 0.25, 0.25], ["Cu", "16e", 0.6244, 0.6244, 0.6244]], "relaxed_in": "r²SCAN", "starting_structure": "a calculated one from the Alexandria database"}, "values": {"mean_charges_e": {"Zr": 1.73, "Ir": -1.11, "Cu": -0.15}, "mean_basin_volumes_Å3": {"Zr": 12.6, "Ir": 20.6, "Cu": 11.5}}, "ground_state": {"method": "r²SCAN", "program": "our DFT code", "energy_above_hull_meV_per_atom": 26, "magnetic_order": "none"}, "run_times": {"this_property": ["Our DFT code, r²SCAN single point with Bader charges (6 atoms, 10×10×10 k-mesh): 12 s on 4 vCPUs (AMD EPYC)."]}}